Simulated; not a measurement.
{"material": "P4/mbm Nb₃Si₂(100) on P6₃/mmc Ru(0001)", "family": "joints between two conductors", "design": {"substrate": "Ru", "film": "Nb3Si2", "fit": 1}, "method": "One abrupt interface between two stoichiometric slabs in vacuum, at 0 K, with the film strained to the substrate. Indices are on the axes of each space group's standard setting. Each crystal was relaxed beforehand in r²SCAN+rVV10 in VASP. The learned potential PET-MAD ranked its faces and endings, and with D3 chose the arrangement, and but for magnetic metals and some other magnets set the film's thinning and inner displacements and each slab's far face, which DFT holds as they are. r²SCAN+rVV10 in our DFT code (PAW, 480 eV, dipole correction) relaxed up to 6 Å on each side of the interface, and the same atoms of each slab alone, for up to three pairs of endings. The values are those of the pair with the highest work of separation less the cost of its two cuts, which is the potential's less what the bare slabs gain in DFT.", "check_against_measurements": {"summary": "The works were compared with published values for 30 pairs. The 6 pairs of solid elements, whose values rest on estimated surface energies, were 0.27 J/m² off (root mean square), but the 24 of a metal on a carbide, nitride or boride, mostly measured as liquid drops and then raised by 28% (the median by which the solid metals' calculated surface energies exceed their liquids' measured surface tensions), were 1.3 J/m² too high on average, and their differences hardly beat predicting none (1.15 against 1.26 J/m²). The work functions of 41 faces, nearly all of elements, were 0.31 eV off, and 0.11 eV too low on average. Works between other compounds, and the distance, are unchecked. About a fifth of the library was added after this comparison: most of its magnets, ordered alloys and semimetals, every crystal of over 24 atoms, and those with Pr, Nd or a noble gas.", "properties": {"work of separation": {"bar": "missed, with an error in a change of 1.18 J/m², against a bar of 0.45 and 1.44 for predicting no change", "least_change_taken_as_resolved": "1.45 J/m²"}, "contact potential": {"bar": "missed, with an error in a change of 0.41 eV, against a bar of 0.30 and 0.82 for predicting no change", "least_change_taken_as_resolved": "0.45 eV"}}}, "warnings": ["Nothing tests how far the two crystals would react in time, or whether this interface could be grown. Other faces, endings or oxygen contents can give very different values."], "substrate": {"formula": "Ru", "space_group": "P6_3/mmc", "lattice_lengths_A": [2.699, 2.699, 4.267], "face": "(0001)", "cells_in_the_ending": 1, "outer_planes_before_relaxing": "Ru, Ru at 2.1 Å", "bare_work_function_eV": 5.15}, "film": {"formula": "Nb3Si2", "space_group": "P4/mbm", "lattice_lengths_A": [6.72, 6.72, 3.497], "face": "(100)", "cells_in_the_ending": 1, "outer_planes_before_relaxing": "Nb, NbSi at 1.0 Å, NbSi at 2.4 Å", "on_the_relaxed_bare_face": "each element's outermost atom lies at a depth of 0.0 Å for Nb and 0.5 Å for Si", "note": "The lattice lengths are the unstrained crystal's, and the bare levels the strained film's.", "bare_work_function_eV": 3.4}, "fit": "4 cells of Nb₃Si₂(100) on 15 of Ru(0001), with [012] along [7-5-20], in 94.6 Å² and 170 atoms; the film is strained by +0.4% and +0.2% in the plane and −0.1% along its normal", "values": {"work_of_separation_J_per_m2": 4.38, "shortest_distance_across_A": 2.3, "contact_potential_eV": -1.74}, "standard_errors": {"work_of_separation_J_per_m2": 0.07, "contact_potential_eV": 0.47, "shortest_distance_across_A": 0.01}, "definitions": {"work_of_separation_J_per_m2": "The energy to part the interface into two relaxed slabs, with the film still strained.", "shortest_distance_across_A": "The shortest distance between an atom of the substrate and one of the film.", "contact_potential_eV": "The film's work function less the substrate's, on the bare faces that join.", "standard_errors": "Rough allowances for tied endings, a field in a slab, charge in r²SCAN's bands or a semimetal's gap on the k-mesh. They aren't statistical, and leave out the method's own error."}, "search": ["the learned potential PET-MAD, with D3's dispersion, relaxed 30 placings of 3 pairs of endings, and has a work of separation of 4.65 J/m² for this one", "Ru ends, before relaxing and in one cell of its face, in Ru, Ru at 2.1 Å", "Nb₃Si₂ ends, before relaxing and in one cell of its face, in Nb, NbSi at 1.0 Å, NbSi at 2.4 Å"], "other_endings": ["in the same DFT with Nb₃Si₂ ending in NbSi, Nb at 1.2 Å, NbSi at 2.2 Å, which ranks 0.02 J/m² behind: contact potential −0.80 eV and work of separation 4.51 J/m², with a bare work function of 4.35 eV for Nb₃Si₂ and Si–Ru nearest across (its joined cell's furthest atom, of Ru, moved 0.80 Å)", "in the same DFT with Nb₃Si₂ ending in NbSi, NbSi at 1.5 Å, Nb at 2.5 Å, which ranks 0.41 J/m² behind: contact potential −0.71 eV and work of separation 3.98 J/m², with a bare work function of 4.44 eV for Nb₃Si₂ and Si–Ru nearest across (its joined cell's furthest atom, of Ru, moved 0.74 Å)", "another pair of endings ties with the first, in this ranking or in the potential's alone, so its values could have come first"], "bonding": "shortest distance across 2.30 Å (Nb–Ru, the film's atom first); contacts within 1.17 times their covalent radii and 0.7 Å of both atoms' shortest: Nb–Ru 22.2 per nm² at 2.30–3.12 Å, Si–Ru 10.6 per nm² at 2.42–2.72 Å", "structure": {"cell_A": [[-2.699, 9.35, 0.0], [-9.447, -2.338, 0.0], [0.0, 0.0, 38.4]], "symbols": "Ru Ru Ru Ru Ru Ru Ru Ru Ru Ru Ru Ru Ru Ru Ru Ru Ru Ru Ru Ru Ru Ru Ru Ru Ru Ru Ru Ru Ru Ru Ru Ru Ru Ru Ru Ru Ru Ru Ru Ru Ru Ru Ru Ru Ru Ru Ru Ru Ru Ru Ru Ru Ru Ru Ru Ru Ru Ru Ru Ru Ru Ru Ru Ru Ru Ru Ru Ru Ru Ru Ru Ru Ru Ru Ru Ru Ru Ru Ru Ru Ru Ru Ru Ru Ru Ru Ru Ru Ru Ru Si Nb Nb Si Nb Si Nb Nb Si Nb Si Nb Nb Si Nb Si Nb Nb Si Nb Si Nb Nb Si Nb Si Nb Nb Si Nb Si Nb Nb Si Nb Si Nb Nb Si Nb Si Nb Nb Si Nb Si Nb Nb Si Nb Si Nb Nb Si Nb Si Nb Nb Si Nb Si Nb Nb Si Nb Si Nb Nb Si Nb Si Nb Nb Si Nb Si Nb Nb Si Nb", "substrate_atoms": 90, "positions_from_the_learned_potential_A": [[-8.1, 1.56, 6.8], [-6.75, 0.78, 8.85], [-8.1, 1.56, 11.0], [-6.74, 0.75, 13.12], [-8.13, 1.48, 15.17], [-6.85, 0.7, 17.3], [-9.45, 3.89, 6.8], [-8.1, 3.12, 8.85], [-9.45, 3.89, 11.0], [-8.1, 3.12, 13.12], [-9.47, 3.9, 15.26], [-7.94, 3.05, 17.09], [-10.8, 6.23, 6.8], [-9.45, 5.45, 8.85], [-10.8, 6.23, 11.0], [-9.43, 5.45, 13.13], [-10.72, 6.27, 15.22], [-9.45, 5.45, 17.45], [-5.4, 1.56, 6.8], [-4.05, 0.78, 8.85], [-5.4, 1.56, 11.0], [-4.04, 0.78, 13.14], [-5.44, 1.59, 15.21], [-4.02, 0.84, 17.2], [-6.75, 3.89, 6.8], [-5.4, 3.12, 8.85], [-6.75, 3.89, 11.0], [-5.38, 3.13, 13.12], [-6.69, 3.97, 15.17], [-5.39, 3.25, 17.31], [-8.1, 6.23, 6.8], [-6.75, 5.45, 8.85], [-8.1, 6.23, 11.0], [-6.76, 5.48, 13.12], [-8.1, 6.26, 15.31], [-6.84, 5.45, 17.71], [-6.75, -0.78, 6.8], [-8.1, 7.79, 8.85], [-6.75, -0.78, 11.0], [-8.11, 7.78, 13.14], [-6.72, -0.83, 15.29], [-8.02, 7.96, 18.05], [-2.7, 1.56, 6.8], [-1.35, 0.78, 8.85], [-2.7, 1.56, 11.0], [-1.35, 0.8, 13.1], [-2.65, 1.63, 15.22], [-1.3, 0.81, 17.32], [-4.05, 3.89, 6.8], [-2.7, 3.12, 8.85], [-4.05, 3.89, 11.0], [-2.7, 3.14, 13.12], [-3.99, 3.91, 15.29], [-2.72, 3.09, 18.03], [-5.4, 6.23, 6.8], [-4.05, 5.45, 8.85], [-5.4, 6.23, 11.0], [-4.06, 5.45, 13.13], [-5.42, 6.2, 15.26], [-4.02, 5.46, 17.45], [-4.05, -0.78, 6.8], [-5.4, 7.79, 8.85], [-4.05, -0.78, 11.0], [-5.42, 7.78, 13.11], [-4.09, -0.84, 15.26], [-5.41, 7.72, 17.31], [-9.45, -0.78, 6.8], [-8.1, -1.56, 8.85], [-9.45, -0.78, 11.0], [-8.09, -1.55, 13.13], [-9.4, -0.79, 15.28], [-8.06, -1.67, 17.7], [-1.35, 3.89, 6.8], [-9.45, 0.78, 8.85], [-1.35, 3.89, 11.0], [-9.47, 0.76, 13.12], [-1.36, 3.85, 15.32], [-9.44, 0.79, 17.47], [-2.7, 6.23, 6.8], [-10.8, 3.12, 8.85], [-2.7, 6.23, 11.0], [-10.79, 3.1, 13.13], [-2.69, 6.16, 15.23], [-10.81, 3.07, 17.42], [-4.05, 8.57, 6.8], [-2.7, 7.79, 8.85], [-4.05, 8.57, 11.0], [-2.69, 7.79, 13.13], [-4.14, 8.62, 15.16], [-2.78, 7.88, 17.06], [-7.4, 5.58, 31.6], [-4.97, 6.28, 31.05], [-6.54, 3.56, 30.17], [-5.69, 8.55, 30.03], [-6.96, 6.34, 29.05], [-8.23, 4.14, 28.24], [-4.33, 7.4, 27.88], [-6.03, 4.45, 26.86], [-6.54, 7.08, 26.58], [-8.65, 3.42, 25.72], [-7.39, 5.59, 24.87], [-4.87, 6.46, 24.57], [-6.56, 3.55, 23.56], [-5.72, 8.49, 23.23], [-6.95, 6.34, 22.32], [-8.17, 4.18, 21.54], [-4.35, 7.32, 21.24], [-5.95, 4.46, 20.08], [-6.45, 6.96, 19.62], [-8.82, 3.47, 19.19], [-4.37, 3.83, 31.6], [-1.94, 4.53, 31.05], [-3.51, 1.81, 30.17], [-2.66, 6.79, 30.03], [-3.93, 4.59, 29.05], [-5.2, 2.39, 28.24], [-10.74, 3.31, 27.88], [-3.0, 2.7, 26.86], [-3.51, 5.33, 26.58], [-5.62, 1.66, 25.72], [-4.35, 3.84, 24.87], [-1.83, 4.71, 24.57], [-3.54, 1.75, 23.57], [-2.68, 6.78, 23.23], [-3.95, 4.6, 22.38], [-5.28, 2.41, 21.62], [-10.76, 3.28, 21.33], [-3.02, 2.63, 20.49], [-3.38, 5.11, 19.74], [-5.42, 1.59, 19.18], [-1.33, 2.07, 31.6], [-8.35, 0.44, 31.05], [-0.47, 0.06, 30.17], [-9.07, 2.7, 30.03], [-0.89, 2.83, 29.05], [-2.16, 0.63, 28.24], [-7.7, 1.56, 27.88], [-9.41, -1.4, 26.86], [-9.92, 1.24, 26.58], [-2.58, -0.09, 25.72], [-1.32, 2.09, 24.87], [-8.24, 0.62, 24.57], [-0.47, 0.03, 23.56], [-9.06, 2.68, 23.23], [-0.86, 2.82, 22.38], [-2.08, 0.58, 21.63], [-7.76, 1.5, 21.22], [-9.43, -1.31, 20.06], [-10.15, 1.25, 19.72], [-2.72, 0.02, 19.23], [-10.44, 7.33, 31.6], [-8.01, 8.04, 31.05], [-9.58, 5.32, 30.17], [-6.03, 0.95, 30.03], [-7.3, -1.26, 29.05], [-11.27, 5.89, 28.24], [-4.67, -0.2, 27.88], [-9.07, 6.2, 26.86], [-6.88, -0.51, 26.58], [-2.24, 7.51, 25.72], [-10.43, 7.35, 24.87], [-5.21, -1.13, 24.57], [-9.59, 5.3, 23.52], [-6.07, 0.9, 23.23], [-7.31, -1.25, 22.31], [-11.27, 5.97, 21.54], [-4.72, -0.31, 21.25], [-9.03, 6.28, 20.15], [-6.99, -0.51, 19.6], [-2.15, 7.38, 19.21]], "relaxed_positions_A": [[-8.1, 1.56, 6.8], [-6.75, 0.78, 8.85], [-8.1, 1.56, 11.0], [-6.74, 0.76, 13.14], [-8.12, 1.5, 15.22], [-6.91, 0.59, 17.31], [-9.45, 3.89, 6.8], [-8.1, 3.12, 8.85], [-9.45, 3.89, 11.0], [-8.08, 3.11, 13.14], [-9.42, 3.9, 15.29], [-7.82, 2.99, 17.21], [-10.8, 6.23, 6.8], [-9.45, 5.45, 8.85], [-10.8, 6.23, 11.0], [-9.44, 5.45, 13.14], [-10.74, 6.25, 15.26], [-9.43, 5.45, 17.44], [-5.4, 1.56, 6.8], [-4.05, 0.78, 8.85], [-5.4, 1.56, 11.0], [-4.05, 0.78, 13.15], [-5.43, 1.59, 15.24], [-3.99, 0.86, 17.22], [-6.75, 3.89, 6.8], [-5.4, 3.12, 8.85], [-6.75, 3.89, 11.0], [-5.38, 3.12, 13.13], [-6.7, 3.96, 15.21], [-5.31, 3.28, 17.35], [-8.1, 6.23, 6.8], [-6.75, 5.45, 8.85], [-8.1, 6.23, 11.0], [-6.76, 5.47, 13.14], [-8.11, 6.26, 15.3], [-6.84, 5.45, 17.75], [-6.75, -0.78, 6.8], [-8.1, 7.79, 8.85], [-6.75, -0.78, 11.0], [-8.09, 7.78, 13.13], [-6.71, -0.84, 15.26], [-7.99, 7.99, 18.11], [-2.7, 1.56, 6.8], [-1.35, 0.78, 8.85], [-2.7, 1.56, 11.0], [-1.34, 0.78, 13.11], [-2.65, 1.62, 15.2], [-1.31, 0.87, 17.34], [-4.05, 3.89, 6.8], [-2.7, 3.12, 8.85], [-4.05, 3.89, 11.0], [-2.69, 3.13, 13.13], [-3.99, 3.9, 15.25], [-2.71, 3.1, 18.06], [-5.4, 6.23, 6.8], [-4.05, 5.45, 8.85], [-5.4, 6.23, 11.0], [-4.05, 5.46, 13.14], [-5.41, 6.2, 15.25], [-3.95, 5.47, 17.4], [-4.05, -0.78, 6.8], [-5.4, 7.79, 8.85], [-4.05, -0.78, 11.0], [-5.41, 7.78, 13.13], [-4.08, -0.83, 15.27], [-5.44, 7.66, 17.31], [-9.45, -0.78, 6.8], [-8.1, -1.56, 8.85], [-9.45, -0.78, 11.0], [-8.09, -1.56, 13.15], [-9.42, -0.79, 15.24], [-8.02, -1.7, 17.8], [-1.35, 3.89, 6.8], [-9.45, 0.78, 8.85], [-1.35, 3.89, 11.0], [-9.46, 0.78, 13.12], [-1.36, 3.86, 15.25], [-9.47, 0.81, 17.42], [-2.7, 6.23, 6.8], [-10.8, 3.12, 8.85], [-2.7, 6.23, 11.0], [-10.78, 3.11, 13.14], [-2.69, 6.23, 15.25], [-10.79, 3.06, 17.35], [-4.05, 8.57, 6.8], [-2.7, 7.79, 8.85], [-4.05, 8.57, 11.0], [-2.69, 7.79, 13.14], [-4.12, 8.6, 15.2], [-2.81, 7.98, 17.21], [-7.47, 5.48, 31.68], [-5.05, 6.18, 31.12], [-6.62, 3.47, 30.24], [-5.76, 8.45, 30.1], [-7.04, 6.24, 29.13], [-8.31, 4.04, 28.31], [-4.4, 7.3, 27.95], [-6.1, 4.35, 26.93], [-6.61, 6.98, 26.65], [-8.72, 3.32, 25.8], [-7.46, 5.49, 24.95], [-4.94, 6.36, 24.65], [-6.64, 3.44, 23.61], [-5.79, 8.39, 23.3], [-7.03, 6.24, 22.37], [-8.31, 4.08, 21.6], [-4.42, 7.25, 21.35], [-6.14, 4.3, 20.18], [-6.5, 6.89, 19.69], [-8.93, 3.4, 19.18], [-4.44, 3.73, 31.68], [-2.01, 4.43, 31.12], [-3.58, 1.71, 30.24], [-2.73, 6.69, 30.1], [-4.0, 4.49, 29.13], [-5.27, 2.29, 28.31], [-10.81, 3.21, 27.95], [-3.07, 2.6, 26.93], [-3.58, 5.23, 26.65], [-5.69, 1.56, 25.8], [-4.43, 3.74, 24.95], [-1.9, 4.61, 24.65], [-3.61, 1.66, 23.64], [-2.75, 6.66, 23.31], [-4.03, 4.49, 22.41], [-5.33, 2.29, 21.65], [-10.85, 3.15, 21.39], [-3.07, 2.56, 20.49], [-3.58, 5.04, 19.76], [-5.52, 1.55, 19.14], [-1.4, 1.98, 31.68], [-8.42, 0.34, 31.12], [-0.54, -0.04, 30.24], [-9.14, 2.6, 30.1], [-0.96, 2.74, 29.13], [-2.23, 0.54, 28.31], [-7.78, 1.46, 27.95], [-9.48, -1.49, 26.93], [-9.99, 1.14, 26.65], [-2.65, -0.19, 25.8], [-1.39, 1.99, 24.95], [-8.31, 0.52, 24.65], [-0.54, -0.08, 23.62], [-9.15, 2.56, 23.31], [-0.94, 2.72, 22.41], [-2.17, 0.5, 21.67], [-7.82, 1.41, 21.33], [-9.47, -1.51, 20.15], [-10.14, 1.1, 19.74], [-2.72, -0.09, 19.21], [-10.51, 7.24, 31.68], [-8.08, 7.94, 31.12], [-9.65, 5.22, 30.24], [-6.1, 0.85, 30.1], [-7.37, -1.36, 29.13], [-11.34, 5.8, 28.31], [-4.74, -0.29, 27.95], [-9.14, 6.1, 26.93], [-6.95, -0.61, 26.65], [-2.31, 7.41, 25.8], [-10.5, 7.25, 24.95], [-5.28, -1.23, 24.65], [-9.67, 5.19, 23.61], [-6.13, 0.79, 23.3], [-7.37, -1.35, 22.37], [-11.31, 5.83, 21.59], [-4.76, -0.36, 21.32], [-9.1, 6.2, 20.17], [-7.02, -0.57, 19.69], [-2.17, 7.14, 19.25]], "largest_force_eV_per_A": 0.073}, "run_times": ["structure search with the learned potential PET-MAD and D3 (170 atoms): 261 s on 16 vCPUs (AMD EPYC).", "r²SCAN+rVV10 relaxation of a slab in our DFT code, 7 runs (80 to 170 atoms): 40 to 1,196 s each on 16 vCPUs (AMD EPYC, Intel Xeon).", "r²SCAN+rVV10 single point of a slab in our DFT code, 3 runs (170 atoms): 231 to 299 s each on 60 vCPUs (AMD EPYC).", "r²SCAN+rVV10 single point of a slab in our DFT code, 4 runs (80 to 90 atoms): 58 to 107 s each on 16 vCPUs (AMD EPYC)."]}